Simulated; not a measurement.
{"formula": "ZnCoCl4", "space_group": "C222_1", "property": "magnetic ground state among collinear orders", "method": {"name": "r²SCAN+U+rVV10 (U = 2.3 eV on Co)", "program": "dft", "known_error": "On oxides and halides with a U in our tests, it told rightly whether a magnet has a net moment or is an antiferromagnet in 158 of 184, missed measured ordered moments by 0.3 μB on average, and gave an order to 10 of 11 that really have none. Its competing phases and elements may have used any of our builds. Put on one zero, their energies agreed within 0.13 meV per atom in nine of ten, but about one magnetic run in fifty ended in another state."}, "notes": ["The moments are spins alone, and a site's is that within a sphere whose radius is about 0.4 of its atom's shortest bond.", "A label such as Cl1 counts that element's sites, in the structure's order.", "In our tests on five chlorides and bromides, the gap in r²SCAN with a U was up to 1.5 eV too narrow."], "caution": "Some of these results are doubtful; see the notes after them.", "structure": {"cell": {"a": 8.522, "b": 8.69, "c": 7.907}, "sites": [["Zn", "4b", 0, 0.1529, 0.25], ["Co", "4a", 0.3504, 0, 0], ["Cl", "8c", -0.0036, 0.2836, 0.4969], ["Cl", "8c", 0.2154, -0.0032, 0.2482]], "relaxed_in": "r²SCAN+U+rVV10 (U = 2.3 eV on Co)", "starting_structure": "a calculated one from the Alexandria database"}, "values": {"magnetic_order": "antiferromagnetic", "kind_of_order_is_decided_in_this_method": true, "net_moment_μB_per_formula_unit": 0.0, "site_moments_μB": {"Co": [2.59, -2.59], "Cl1": [0.04, -0.04], "Cl2": [0.04, -0.04]}, "list_of_orders": [{"order": "the ground state's order (spins opposed in all of the Co–Co pairs at 4.70 Å, none at 6.09 Å and all at 6.12 Å)", "energy_meV_per_magnetic_atom": -1.0}, {"order": "spins opposed in half of the Co–Co pairs at 4.70 Å, none at 6.09 Å and half at 6.12 Å", "energy_meV_per_magnetic_atom": -0.6}, {"order": "spins opposed in none of the Co–Co pairs at 4.70 Å, all at 6.09 Å and all at 6.12 Å", "energy_meV_per_magnetic_atom": -0.6}, {"order": "spins opposed in half of the Co–Co pairs at 4.70 Å, half at 6.09 Å and half at 6.12 Å", "energy_meV_per_magnetic_atom": -0.6}, {"order": "parallel spins", "energy_meV_per_magnetic_atom": 0}]}, "ground_state": {"method": "r²SCAN+U+rVV10", "program": "dft", "energy_above_hull_meV_per_atom": 50}, "notes_on_the_results": {"notes": ["By their coarse meshes of k-points, the list's energies can be several meV off.", "Spins are opposed in all of the Co–Co pairs at 4.70 Å and in none at 6.09 Å. The spins form alternating (001) layers, 4.0 Å apart.", "This is the lowest state found from ten collinear starts. The list's distances and energies, per Co, are from rougher runs with fewer k-points, on the structure relaxed from parallel spins. With the full k-points, and relaxed only where that promised a gain, this state lies 1.0 meV per Co below parallel spins. Relaxing this order promised next to no gain, so its structure is the one to which the parallel start relaxed. The list leaves out further states, from −0.5 up.", "The electrons with a U may settle in several states, and this is the lowest that a search found in this cell."]}}